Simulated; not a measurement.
{"formula": "ZnSc2O4", "space_group": "Fd-3m", "property": "point defect", "of": {"defect": "Cl on O's site"}, "method": {"name": "r²SCAN supercell at one k-point, searched from several starting structures in PBEsol, relaxed in VASP, given its energies by single points in our DFT code, corrected for its size, and set against HSE06's band edges", "program": "VASP 6.6.1 for the supercells' structures, with our DFT code for their energies, our DFT code for the band edges and the permittivity, and pydefect 0.10.1 for the correction", "known_error": "Twenty donors' levels were 0.15 eV from measured ones on average, but the seven deeper than 0.1 eV were 0.4 off and the worst 1.4; formation energies were 0.5 eV off for Schottky and Frenkel pairs, nearly all in halides, and a like calculation of neutral oxygen vacancies was 0.8 eV off. All those tests but the oxygen vacancies' had VASP's energies for the supercells, and not our DFT code's. The cells weren't relaxed again in our DFT code, which would usually change the energies only slightly."}, "notes": ["Charges from +1 to −1 were calculated, in a supercell of 84 atoms whose images lie 10.7 Å apart. There, at one mean-value k-point, away from Γ, VASP relaxed ten defect structures with PBEsol, and then, with r²SCAN, the best at each charge that the defect held. A relaxation stops, often at its first step in the second functional, once it is predicted to gain under 4 meV more in the first or 8 meV in the second, and that gain is counted. One that runs out of steps may have up to 50 meV left. The size correction (after Kumagai and Oba) uses a static permittivity of 15.5.", "The remaining notes are on the crystal's structure and ground state.", "The gap in r²SCAN is typically 20 to 30% too narrow, by our tests."], "caution": "Some of these results are doubtful; see the notes after them.", "values": {"host_band_gap_eV": 4.88, "stable_charges": [1, 0], "further_charges_may_be_stable": true, "transition_levels": [{"charges": "+1/0", "above_valence_band_eV": 4.85, "below_conduction_band_eV": 0.03, "kind": "shallow donor"}], "formation_energy_with_fermi_level_at_valence_band_top_eV": {"+1": -1.9, "0": 2.96}, "formation_energy_with_fermi_level_in_mid_gap_eV": 0.54, "growth_for_these_energies": {"favours_the_defect": "most", "chemical_potentials_from_elements_at_0_K_eV": {"Cl": -2.07, "O": -3.27}, "in_equilibrium_with": ["the phases into which the crystal would decompose, in its place", "elemental Zn", "solid ZnO from the Materials Project", "solid ZnCl₂ from the Materials Project"]}}, "structure": {"origin_choice": 2, "cell": {"a": 8.727}, "sites": [["Zn", "8a", 0.125, 0.125, 0.125], ["Sc", "16d", 0.5, 0.5, 0.5], ["O", "32e", 0.2587, 0.2587, 0.2587]], "relaxed_in": "r²SCAN", "starting_structure": "a calculated one from the Open Quantum Materials Database"}, "ground_state": {"method": "r²SCAN", "program": "our DFT code", "energy_above_hull_meV_per_atom": 41, "magnetic_order": "none"}, "notes_on_the_results": {"notes": ["Aligned by the mean electrostatic potential, HSE06's valence-band top lies 0.75 eV below r²SCAN's, and its conduction-band bottom 0.47 eV above r²SCAN's, whose gap is 3.66 eV with the supercell's settings. Unless it is said below, a deep level stays put while those edges move, so its depth changes by that edge's shift.", "The formation energies and levels are from single points in our DFT code with r²SCAN, at the same k-point, on the structures that VASP relaxed: the perfect cell's and the defect's at a charge of +1. The elements' energies are our DFT code's too, as the chemical potentials are. The structures, the spins, the orbitals that decide which states count and the band masses are VASP's. So are r²SCAN's own gap and band edges above.", "The level (+1/0) is shallow: no deeper state of its electron was found by a search that began in PBEsol, and a hydrogen-like model with a calculated band mass of 0.47 free-electron masses binds it by roughly 0.027 eV.", "At a charge of +1, it has 1 Zn at 2.34 Å and 3 Sc at 2.53 Å, where O had 1 Zn at 2.02 Å and 3 Sc at 2.11 Å, and lies 0.4 Å off the site.", "These energies put the crystal 41 meV per atom above its competing phases of other formulas, so it is taken as level with them, which narrows the chemical potentials' range or fixes them.", "At a charge of −1 the extra electrons spread widely from each of the search's usual starting structures that settled in PBEsol, whose conduction band lies too low. So four distorted starting structures were relaxed again at a k-point where that band lies 0.48 eV higher. None gave a settled structure with those electrons localised in the gap. A DX centre isn't ruled out.", "Cl₂ and O₂ are taken as no richer than at 1000 K and 1 bar, and all else is at 0 K. With the Fermi level less than 1.90 eV above the valence-band top its energy is below zero, so it would form until it had pushed the Fermi level back. The supercell's shape and volume were held, and the strain around this Cl reaches its images, so the formation energies may be too high or too low.", "Only the nearest neighbours are listed, so longer bonds may be left out. HSE06 often makes so wide a gap too narrow, by a few tenths of an eV or, in the widest, by over 2 eV, so levels may lie further from one edge or both than is given, and one just inside the true gap may be missed. The edges' error also passes into the formation energies of charged states, and of those with a shallow or localised carrier."]}, "run_times": {"this_property": ["Our DFT code, r²SCAN single point, 3 runs: from 3 s (14 atoms, 4×4×4 k-mesh) to 32 s (84 atoms, 1 k-point) on 4 vCPUs, summing to 62 s.", "Our DFT code, HSE06 single point (14 atoms, 3×3×3 k-mesh): 9 s on 16 vCPUs (AMD EPYC).", "Our DFT code, r²SCAN single point with band energies (14 atoms, 5×5×5 k-mesh, bands at 4 k-points): 6 s on 4 vCPUs (Intel Xeon Platinum 8375C).", "Our DFT code, r²SCAN DFPT Γ-point phonons, permittivity and Born charges with their ground state (14 atoms, 4×4×4 k-mesh, further k-points of its own for the field's response): 87 s on 4 vCPUs (Intel Xeon Platinum 8375C).", "pydefect, finite-size charge corrections, 9 runs: 2 to 3 s each on 4 vCPUs (AMD EPYC), summing to 19 s.", "Its runs, timed or not, include those on the perfect crystal, and any on an element, but not those behind its hull of competing phases."]}}